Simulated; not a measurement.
{"formula": "Be2Ge2As3P", "space_group": "C2", "property": "point defect", "of": {"defect": "Sb on Ge's site"}, "method": {"name": "HSE06 supercell at one k-point, with the atoms held where r²SCAN left them after a search in PBEsol, and corrected for its size", "program": "VASP 6.6.1, with our DFT code for the band gap and the permittivities, and pydefect 0.10.1 for the correction", "known_error": "Twenty donors' levels were 0.13 eV from measured ones on average, but the eight deeper than 0.1 eV were 0.3 off and the worst 1.2."}, "notes": ["Charges from +1 to −1 were calculated, in a supercell of 48 atoms whose images lie 10.0 Å apart. There, at one mean-value k-point, away from Γ, VASP relaxed eight defect structures with PBEsol, and then, with r²SCAN, the best at each charge that the defect held. A relaxation stops, often at its first step in the second functional, once it is predicted to gain under 4 meV more in the first or 8 meV in the second, and that gain is counted. One that runs out of steps may have up to 50 meV left. The size correction (after Kumagai and Oba) uses a static permittivity of 11.7 to 12.0 by axis.", "Only the nearest neighbours are listed, so longer bonds may be left out."], "caution": "Some of these results are doubtful; see the notes after them.", "values": {"host_band_gap_eV": 1.33, "stable_charges": [1, 0], "transition_levels": [{"charges": "+1/0", "above_valence_band_eV": 1.29, "below_conduction_band_eV": 0.04}]}, "structure": {"cell": {"a": 11.984, "b": 5.35, "c": 5.342, "beta": 116.46}, "sites": [["Be", "4c", 0.1216, 0, 0.8631], ["Ge", "4c", 0.1235, 0.4864, 0.379], ["As", "2a", 0, 0.7696, 0], ["As", "4c", 0.2501, 0.2428, 0.2199], ["P", "2b", 0, 0.2189, 0.5]], "relaxed_in": "r²SCAN", "starting_structure": "a calculated one from the Open Quantum Materials Database"}, "ground_state": {"method": "r²SCAN", "program": "our DFT code", "energy_above_hull_meV_per_atom": 3, "magnetic_order": "none"}, "notes_on_the_results": {"notes": ["VASP then ran HSE06 on three of the defect's structures and on the perfect cell, with the atoms held. Those are the states that were stable in r²SCAN or might become so, and the hybrid hasn't tested any other charge. The valence-band top is the perfect cell's highest level, moved by r²SCAN's step from its k-point to the true top, and the gap of 1.3 eV is HSE06's by our DFT code.", "As the Fermi level rises through the gap, the defect's charge goes from +1 to 0. (+1/0) lies 1.29 eV above the valence-band top and 0.04 eV below the conduction-band bottom. No negative state was found to be stable in the gap (though the crossing (0/−1) lies only 0.22 eV inside the conduction band).", "Counting from the valence-band top, the study from r²SCAN's energies, in the same gap, has (+1/0) at 1.14 eV.", "At a charge of +1, it has 1 P at 2.50 Å and 3 As at 2.58 Å, where Ge had 1 P at 2.35 Å and 3 As at 2.43 Å. At a charge of 0, with one unpaired electron and 76% of the atoms' spin on one P, three As and one Sb, it has 1 P at 2.59 Å and 3 As at 2.64 to 2.67 Å, where Ge had 1 P at 2.35 Å and 3 As at 2.43 Å.", "At a charge of −1 the extra electrons spread widely from each of the search's usual starting structures that settled in PBEsol, whose conduction band lies too low. So three distorted starting structures were relaxed again at a k-point where that band lies 0.33 eV higher. The lowest structure that kept those electrons localised gave no such state back at the usual k-point, with its atoms held. A DX centre isn't ruled out.", "The remaining notes are on the crystal's structure and ground state.", "At its size, the gap in r²SCAN is typically 20 to 40% too narrow, by our tests, and can be under half the real one."]}, "run_times": {"this_property": ["Our DFT code, r²SCAN single point (8 atoms, 60 k-points): 11 s on 4 vCPUs (AMD EPYC).", "Our DFT code, HSE06 single point with band energies (8 atoms, 5×5×5 k-mesh, bands at 3 k-points): 99 s on 16 vCPUs (AMD EPYC).", "Our DFT code, r²SCAN single point with band energies (8 atoms, 135 k-points, bands at 4 k-points): 16 s on 4 vCPUs (AMD EPYC).", "Our DFT code, r²SCAN DFPT Γ-point phonons, permittivity and Born charges with their ground state (8 atoms, 128 k-points, 432-point k-mesh for the density and further k-points of its own for the field's response): 1.8 min on 16 vCPUs (AMD EPYC).", "pydefect, finite-size charge corrections, 10 runs: 2 to 3 s each on 4 vCPUs (AMD EPYC), summing to 26 s.", "Its runs, timed or not, include those on the perfect crystal, and the semilocal search for the defect's structures."]}}